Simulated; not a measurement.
{"series": "Knocking Hf, kicked with any ligands of its own, off bare amorphous HfO₂, along the normal, after a modification (3 in the cell, or 2.5 per nm²)", "what_changes": "the modifier, and with it the site", "about": "These values are gathered from the members' own records, and the series may have further members that aren't given here. A pair of members is compared in the methods that have both. The methods disagree on it if two put it in opposite orders, each by more than any stated margin, and it's otherwise too close to tell if one is within that margin. Signs are counted likewise. A percentage is null where the mean size is within the margin. Agreement between methods doesn't show that they're right.", "quantities": [{"quantity": "the least kick that takes it off, in eV", "methods_and_checks": ["Molecular dynamics in r²SCAN in VASP, on few k-points, with each threshold found to within 3%. Where surfaces are compared, each has one site, chosen for its few bonds to the host, and beside a foreign atom if any is. It needn't be the easiest site. A group's atoms all get the same velocity, and the threshold for a recoil of just one of them could be quite different. A sample was searched again in other functionals. Three thresholds in r²SCAN were checked against electron-beam damage. A threshold's largest part is the energy to free an atom, which was checked by 24 elements' cohesive energies, without zero-point or spin–orbit terms. In r²SCAN those are a mean of 0.36 eV (6%) off, and the differences between elements 0.51 eV (25%), of which 94% have the right sign. The three thresholds meet the marks that were set beforehand, and those differences miss theirs, of 20%. Neither check has a surface of this sort, so it's unchecked."], "members": [{"member": "O replaced by 2 Br: Hf from atom 81, with 7 bonds to Br and O", "note": "HfBr₄ leaves. Its own record lists doubts.", "r²SCAN": 11.9}, {"member": "O replaced by 2 Cl: HfCl from atom 63, with 5 bonds to Cl and O", "note": "HfCl₃O leaves. Its own record lists doubts.", "r²SCAN": 15.1}, {"member": "O replaced by 2 F: HfF from atom 63, with 4 bonds to F and O", "note": "HfF₃O leaves. Its own record lists doubts.", "r²SCAN": 16.6}, {"member": "added HBr: Hf from atom 63, with 7 bonds to Br and O", "note": "HfBrO(OH) leaves. Its own record lists doubts.", "r²SCAN": 17.9}, {"member": "added HCl: Hf from atom 63, with 7 bonds to Cl and O", "note": "HfClO(OH) leaves. Its own record lists doubts.", "r²SCAN": 18.6}, {"member": "added HF: HfF from atom 63, with 5 bonds to F and O", "note": "HfF₃O leaves. Its own record lists doubts.", "r²SCAN": 16.2}]}, {"quantity": "the frozen removal energy, in eV", "methods_and_checks": ["In VASP, on few k-points. The energy to take the kicked atoms far away with every atom frozen, theirs and the slab's, as single points on the r²SCAN structure. The slab and the free atoms are each neutral, and each the lowest that a few starting spins led to. The other methods start from r²SCAN's electronic states, and only rVV10 has long-range dispersion. Nothing relaxes, so it's more than a desorption energy. It can't be measured."], "members": [{"member": "O replaced by 2 Br: Hf from atom 81, with 7 bonds to Br and O", "note": "Its own record lists doubts.", "r²SCAN": 21.56, "r²SCAN+rVV10": 21.87, "PBEsol": 21.36, "RPBE": 19.17, "HSE06": 21.87}, {"member": "O replaced by 2 Cl: HfCl from atom 63, with 5 bonds to Cl and O", "note": "Its own record lists doubts.", "r²SCAN": 17.96, "r²SCAN+rVV10": 18.27, "PBEsol": 17.99, "RPBE": 16.11, "HSE06": 17.93}, {"member": "O replaced by 2 F: HfF from atom 63, with 4 bonds to F and O", "note": "Its own record lists doubts.", "r²SCAN": 19.51, "r²SCAN+rVV10": 19.78, "PBEsol": 19.34, "RPBE": 17.45, "HSE06": 19.74}, {"member": "added HBr: Hf from atom 63, with 7 bonds to Br and O", "note": "Its own record lists doubts.", "r²SCAN": 23.22, "r²SCAN+rVV10": 23.54, "PBEsol": 23.21, "RPBE": 20.84, "HSE06": 23.45}, {"member": "added HCl: Hf from atom 63, with 7 bonds to Cl and O", "note": "Its own record lists doubts.", "r²SCAN": 23.51, "r²SCAN+rVV10": 23.82, "PBEsol": 23.58, "RPBE": 21.19, "HSE06": 23.67}, {"member": "added HF: HfF from atom 63, with 5 bonds to F and O", "note": "Its own record lists doubts.", "r²SCAN": 19.72, "r²SCAN+rVV10": 20.0, "PBEsol": 19.61, "RPBE": 17.57, "HSE06": 19.88}], "agreement": {"margin": 0.1, "all methods": {"on_each_member's_sign": {"agree": 6, "disagree": 0}, "on_each_pair's_order": {"agree": 15, "disagree": 0}}, "r²SCAN+rVV10 against r²SCAN": {"on_each_member's_sign": {"agree": 6, "disagree": 0}, "on_each_pair's_order": {"agree": 15, "disagree": 0}, "mean_difference": 0.3, "mean_absolute_difference_as_percent_of_the_mean_size": 1.4, "mean_absolute_difference_in_changes_between_members_as_percent_of_their_mean_size": 0.8}, "PBEsol against r²SCAN": {"on_each_member's_sign": {"agree": 6, "disagree": 0}, "on_each_pair's_order": {"agree": 15, "disagree": 0}, "mean_difference": -0.065, "mean_absolute_difference_as_percent_of_the_mean_size": 0.5, "mean_absolute_difference_in_changes_between_members_as_percent_of_their_mean_size": 5.0}, "RPBE against r²SCAN": {"on_each_member's_sign": {"agree": 6, "disagree": 0}, "on_each_pair's_order": {"agree": 15, "disagree": 0}, "mean_difference": -2.19, "mean_absolute_difference_as_percent_of_the_mean_size": 10.5, "mean_absolute_difference_in_changes_between_members_as_percent_of_their_mean_size": 9.4}, "HSE06 against r²SCAN": {"on_each_member's_sign": {"agree": 6, "disagree": 0}, "on_each_pair's_order": {"agree": 15, "disagree": 0}, "mean_difference": 0.177, "mean_absolute_difference_as_percent_of_the_mean_size": 0.9, "mean_absolute_difference_in_changes_between_members_as_percent_of_their_mean_size": 4.9}}}]}